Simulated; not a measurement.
{"formula": "Ba6SnNb4O18", "space_group": "R-3m", "property": "point defect", "of": {"defect": "Al on Sn's site"}, "method": {"name": "HSE06 supercell at one k-point, with the atoms held where r²SCAN left them after a search in PBEsol, and corrected for its size", "program": "VASP 6.6.1, with our DFT code for the band gap and the permittivities, and pydefect 0.10.1 for the correction", "known_error": "Only two deep acceptors' levels were checked, which were 0.06 and 0.13 eV deeper than measured; it binds localised holes less deeply than our study in r²SCAN, by up to 2 eV in the widest gaps."}, "notes": ["Charges from +3 to −1 were calculated, in a supercell of 87 atoms whose images lie 10.1 Å apart. There, at one mean-value k-point, away from Γ, VASP relaxed 17 defect structures with PBEsol, and then, with r²SCAN, the best at each charge that the defect held. A relaxation stops, often at its first step in the second functional, once it is predicted to gain under 4 meV more in the first or 8 meV in the second, and that gain is counted. One that runs out of steps may have up to 50 meV left. The size correction (after Kumagai and Oba) uses a static permittivity of 20 to 37 by axis.", "This Al has no valence electron left to give once the defect's charge is −1, so at +1 the further holes are on the host's atoms. Only the nearest neighbours are listed, so longer bonds may be left out.", "In such a compound of Nb, HSE06's gap may be too wide as well as too narrow, and the levels' depths err with it.", "The remaining notes are on the crystal's structure and ground state.", "In a wide-gap oxide of Ti, V, Nb, Ta, Mo or W, the gap in r²SCAN is typically 0 to 15% below the measured edge of absorption, by our tests."], "caution": "Some of these results are doubtful; see the notes after them.", "values": {"host_band_gap_eV": 4.76, "stable_charges": [2, 1, -1], "transition_levels": [{"charges": "+2/+1", "above_valence_band_eV": 0.33, "below_conduction_band_eV": 4.44}, {"charges": "+1/-1", "above_valence_band_eV": 1.0, "below_conduction_band_eV": 3.77}]}, "structure": {"cell": {"a": 5.816, "c": 42.607}, "sites": [["Ba", "6c", 0, 0, 0.086], ["Ba", "6c", 0, 0, 0.1864], ["Ba", "6c", 0, 0, 0.3614], ["Sn", "3a", 0, 0, 0], ["Nb", "6c", 0, 0, 0.2762], ["Nb", "6c", 0, 0, 0.4492], ["O", "18h", 0.1635, 0.8365, 0.6944], ["O", "18h", 0.1636, 0.8364, 0.2521], ["O", "18h", 0.1634, 0.8366, 0.5313]], "relaxed_in": "r²SCAN", "starting_structure": "a calculated one from the Materials Cloud three-dimensional crystals database, as copied in the data set Massive Atomic Diversity"}, "ground_state": {"method": "r²SCAN", "program": "our DFT code", "energy_above_hull_meV_per_atom": 0, "magnetic_order": "none"}, "notes_on_the_results": {"notes": ["VASP then ran HSE06 on five of the defect's structures and on the perfect cell, with the atoms held. Those are the states that were stable in r²SCAN or might become so, and the hybrid hasn't tested any other charge. The valence-band top is the perfect cell's highest level, moved by r²SCAN's step from its k-point to the true top, and the gap of 4.8 eV is HSE06's by our DFT code. These values leave out spin–orbit coupling, which narrows the ground state's gap by 0.02 eV.", "As the Fermi level rises through the gap, the defect's charge goes from +2 to +1, then −1. (+2/+1) lies 0.33 eV above the valence-band top and 4.44 eV below the conduction-band bottom. (+1/−1) lies 1.00 eV above the valence-band top and 3.77 eV below the conduction-band bottom. It takes more than one electron at once (negative U), and there the charge 0 lies 0.28 eV higher.", "Counting from the valence-band top, the study from r²SCAN's energies, in the same gap, has (+2/+1) at 0.77 eV; (+1/0) at 0.85 eV; (0/−1) at 0.87 eV. That study's energy at a charge of 0 isn't plain r²SCAN's, whose self-interaction tends to spread a carrier. The trapped hole's energy is taken from its orbital, as calculated in the same structure without that carrier. Not all of that study's levels are settled.", "At a charge of −1, it has 6 O at 1.97 to 2.04 Å, where Sn had 6 O at 2.08 Å. At a charge of +1, it has 6 O at 1.82 to 2.08 Å, where Sn had 6 O at 2.08 Å, and lies 0.3 Å off the site, and two O have formed a bond of 1.55 Å. At a charge of +2, with one unpaired electron and 68% of the atoms' spin on four O, it has 6 O at 1.81 to 2.02 Å, where Sn had 6 O at 2.08 Å, and lies 0.3 Å off the site, and 2 O atoms have moved 0.7 Å towards the defect's site, and two O have formed a bond of 1.51 Å.", "At a charge of +2, HSE06 leaves a force of 1.1 eV/Å, net of any in the perfect cell, on an atom, so that state might gain up to some tenths of an eV by relaxing. With self-interaction taken out, the study in r²SCAN traps a hole 0.87 eV from the valence-band top, at a charge of 0. Methods can differ by half an eV or more on such a carrier, even on one structure."]}, "run_times": {"this_property": ["Our DFT code, r²SCAN single point (29 atoms, 32 k-points): 14 s on 4 vCPUs (AMD EPYC).", "Our DFT code, HSE06 single point with band energies (29 atoms, 16 k-points, bands at 5 k-points): 3.0 min on 16 vCPUs (AMD EPYC).", "Our DFT code, r²SCAN single point with band energies (29 atoms, 50 k-points, bands at 4 k-points): 18 s on 4 vCPUs (AMD EPYC).", "Our DFT code, r²SCAN DFPT Γ-point phonons, permittivity and Born charges with their ground state (29 atoms, 32 k-points, further k-points of its own for the field's response): 1.8 min on 16 vCPUs (AMD EPYC).", "pydefect, finite-size charge corrections, 27 runs: 2 to 4 s each on 4 vCPUs (AMD EPYC), summing to 71 s.", "Its runs, timed or not, include those on the perfect crystal, and the semilocal search for the defect's structures."]}}